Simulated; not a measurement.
{"formula": "Y4Cu7O16", "space_group": "P-1", "property": "vacancy", "of": {"defect": "Cu vacancy", "charge": 0}, "method": {"name": "r²SCAN supercell, relaxed in a fixed cell", "program": "dft", "known_error": "In 25 pure metals the vacancy's energy was 0.3 eV from the measured one on average and up to 1.1 eV off, and five vacancies other than O's in compounds with a gap were 0.2 to 1.1 eV too low; no alloy or metallic compound was checked, and of magnetic compounds only two oxides, whose O vacancies were 0.3 and 0.9 eV too high."}, "notes": ["Only the neutral defect was calculated, though in a crystal with a gap a charged one may cost less.", "An element's sites are numbered in the order in which the structure lists them.", "The remaining notes are on the crystal's structure and ground state.", "r²SCAN can choose the wrong magnetic order, or give one to a crystal that really has none."], "caution": "The crystal's structure or ground state is in some doubt; see the notes after the results.", "values": {"formation_energy_with_its_atom_put_in_its_element_eV": null, "element_as": null, "change_of_net_moment_muB": null}, "structure": {"cell": {"a": 6.132, "b": 10.005, "c": 10.171, "alpha": 101.65, "beta": 97.11, "gamma": 97.13}, "sites": [["Y", "2i", 0.1052, 0.686, 0.5345], ["Y", "2i", 0.1545, 0.8188, 0.2149], ["Y", "2i", 0.3468, 0.1933, 0.2807], ["Y", "2i", 0.4117, 0.3053, 0.973], ["Cu", "1a", 0, 0, 0], ["Cu", "1b", 0, 0, 0.5], ["Cu", "1c", 0, 0.5, 0], ["Cu", "1f", 0.5, 0, 0.5], ["Cu", "2i", 0.136, 0.7468, 0.8739], ["Cu", "2i", 0.2476, 0.4994, 0.7495], ["Cu", "2i", 0.2603, 0.5021, 0.2571], ["Cu", "2i", 0.266, 0.9972, 0.7623], ["Cu", "2i", 0.3631, 0.2453, 0.6217], ["O", "2i", 0.0196, 0.4893, 0.3513], ["O", "2i", 0.0605, 0.8378, 0.7411], ["O", "2i", 0.0691, 0.1742, 0.6091], ["O", "2i", 0.1129, 0.3897, 0.8545], ["O", "2i", 0.1531, 0.105, 0.9006], ["O", "2i", 0.1711, 0.3266, 0.1466], ["O", "2i", 0.2073, 0.6645, 0.0149], ["O", "2i", 0.2333, 0.0141, 0.4027], ["O", "2i", 0.2397, 0.9961, 0.1212], ["O", "2i", 0.2722, 0.3175, 0.481], ["O", "2i", 0.3339, 0.6822, 0.3573], ["O", "2i", 0.3621, 0.8983, 0.6121], ["O", "2i", 0.3807, 0.6102, 0.6534], ["O", "2i", 0.4253, 0.8152, 0.8903], ["O", "2i", 0.4526, 0.1613, 0.7639], ["O", "2i", 0.4877, 0.5161, 0.1526]], "relaxed_in": "r²SCAN", "starting_structure": "a calculated one from the Materials Project"}, "ground_state": {"method": "r²SCAN", "program": "dft", "energy_above_hull_meV_per_atom": 57, "magnetic_order": "ferrimagnetic"}, "notes_on_the_results": {"notes": ["Its energy isn't settled. It changes the moments of atoms over 5.0 Å away by up to 0.6 μB, so the supercell has left the crystal's magnetic state. In a supercell of 108 atoms that repeats every 11.1 Å, the calculation gave 3.37 eV for the vacancy on Cu3, against fcc Cu (space group Fm-3m). The cell's net moment changed by 0.96 μB. A lone vacancy's energy in this crystal may be very different, so nothing here counts as a value. A learned potential (PET-OMat) gave DFT its first guess. Nine further starting structures for DFT, on three of the sites, had a new bond between two of the vacancy's anions. Those gave no clearly lower form.", "The remaining notes are on the crystal's structure and ground state.", "Without a U, the gap in r²SCAN of a compound with moments on an open d shell can be several times too narrow."]}, "run_times": {"this_property": ["The learned potential PET-OMat, relaxations of a supercell with a vacancy (107 atoms, 9 defect positions): 79 s on 16 vCPUs (AMD EPYC).", "r²SCAN relaxation in a fixed cell, 26 runs (8 k-points, spin-polarised): from 1.7 min (107 atoms, 5 steps) to 9.9 min (107 atoms, 8 steps) on 16 vCPUs (Intel Xeon), summing to 2.4 h.", "r²SCAN single point, 41 runs (spin-polarised): from 23 s (54 atoms, 16 k-points) to 4.9 min (107 atoms, 8 k-points) on 16 vCPUs (Intel Xeon), summing to 87 min.", "Together these used 63 vCPU-hours.", "Its runs, timed or not, include those on the perfect crystal, but not any shared ones behind its element's energy."]}}